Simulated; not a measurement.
{"formula": "W2MoMn5B2", "space_group": "P4/mbm", "property": "magnetic ground state among collinear orders", "method": {"name": "r²SCAN", "program": "dft", "known_error": "On metals of V to Ni other than oxides and halides in our tests, it told rightly whether a magnet has a net moment or is an antiferromagnet in 82 of 96, made strong magnets' net moments 14% too large on average, and gave moments to 13 of 22 that have no magnetic order. Its competing phases and elements may have used any of our builds. Put on one zero, their energies agreed within 0.13 meV per atom in nine of ten, but about one magnetic run in fifty ended in another state."}, "notes": ["The moments are spins alone, and a site's is that within a sphere whose radius is about 0.4 of its atom's shortest bond.", "A label such as Mn1 counts that element's sites, in the structure's order.", "The values with spin–orbit coupling rest on a further run, with no atom moved and the spins started along c. All the others leave it out.", "Plain r²SCAN's moments in the antiferromagnetic metals that we tested were about right where the measured ones are large, but 1 to 2 μB too high where those are about 2 μB or less. Plain r²SCAN also gives moments, small or large, to many metals that have no magnetic order."], "caution": "Some of these results are doubtful; see the notes after them.", "values": {"magnetic_order": "antiferromagnetic", "kind_of_order_is_decided_in_this_method": false, "net_moment_μB_per_formula_unit": 0.0, "site_moments_μB": {"W": [0.05, -0.05], "Mo": [0.66, -0.66], "Mn1": [1.02, -1.02], "Mn2": [2.23, -2.23, 2.14, -2.14]}, "with_spin_orbit": {"sizes_of_spin_moments_μB": {"Mo": 0.66, "Mn": {"from": 1.01, "to": 2.23}}}, "without_it_on_the_same_k_points": {"sizes_of_spin_moments_μB": {"Mo": 0.66, "Mn": {"from": 1.01, "to": 2.23}}}, "list_of_orders": [{"order": "spins opposed in half of the Mn1–Mn2 pairs at 2.48 Å, none of the Mn2–Mn2 pairs at 2.72 Å, none of the Mn1–Mn1 pairs at 3.17 Å and none at 6.00 Å", "energy_meV_per_magnetic_atom": -41}, {"order": "the ground state's order (spins opposed in half of the Mn1–Mn2 pairs at 2.48 Å, none of the Mn2–Mn2 pairs at 2.72 Å, none of the Mn1–Mn1 pairs at 3.17 Å and all at 6.00 Å)", "energy_meV_per_magnetic_atom": -41}, {"order": "spins opposed in all of the Mn1–Mn2 pairs at 2.48 Å, none of the Mn2–Mn2 pairs at 2.72 Å, none of the Mn1–Mn1 pairs at 3.17 Å and none at 6.00 Å", "energy_meV_per_magnetic_atom": -30}, {"order": "parallel spins on Mn1 and Mn2 with Mo opposed", "energy_meV_per_magnetic_atom": 0}]}, "structure": {"cell": {"a": 8.534, "c": 3.153}, "sites": [["W", "4g", 0.1723, 0.6723, 0], ["Mo", "2a", 0, 0, 0], ["Mn", "2c", 0, 0.5, 0.5], ["Mn", "8j", 0.0686, 0.2164, 0.5], ["B", "4g", 0.3823, 0.8823, 0]], "relaxed_in": "r²SCAN", "starting_structure": "a calculated one from the Alexandria database"}, "ground_state": {"method": "r²SCAN", "program": "dft", "energy_above_hull_meV_per_atom": 171}, "notes_on_the_results": {"notes": ["By their coarse meshes of k-points, the list's energies can be several meV off.", "The magnetic order is undecided, since the lowest states are too close to rank with confidence. One of them has a net moment of 0.6 μB per formula unit, and the values are for another. Spins are opposed in half of the Mn1–Mn2 pairs at 2.49 Å and in all of the Mn2–Mn2 pairs at 2.59 Å.", "This is the lowest state found from 88 collinear starts. The list's distances and energies, per Mn, are from rougher runs with fewer k-points, on one structure close to the final one. With the two compared states relaxed and with the full k-points, this state lies 19.5 meV per Mn below the state that parallel spins led to. The order that is lowest in the list ends 0.1 meV per Mn above this one. Some spins of a parallel start turned over by themselves, so there is no relaxed parallel state to compare with. The list leaves out further states, from +2.1 up."]}}